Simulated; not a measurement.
{"formula": "MgS", "space_group": "P4_2/mnm", "property": "band gap", "method": {"name": "HSE06, without phonons or spin–orbit coupling, but for the values that name the coupling", "program": "dft", "known_error": "In our tests on crystals other than halides to which it gave 4 to 6 eV, HSE06 missed 14 measured band gaps by 0.4 eV on average, nearly always too narrow, and 28 edges of absorption by as much, either way."}, "structure": {"cell": {"a": 6.824, "c": 4.064}, "sites": [["Mg", "4f", 0.1731, 0.1731, 0], ["S", "4g", 0.1885, 0.8115, 0]], "relaxed_in": "r²SCAN", "starting_structure": "a calculated one from the Alexandria database"}, "values": {"band_gap_eV": 4.49, "gap_type": "direct", "valence_top_at": "Γ", "conduction_bottom_at": "Γ", "least_direct_gap_eV": 4.49, "band_gap_with_spin_orbit_eV": 4.49}, "ground_state": {"method": "r²SCAN", "program": "dft", "energy_above_hull_meV_per_atom": 51, "band_gap_eV": 4.07, "magnetic_order": "none"}, "notes_on_the_results": {"notes": ["Spin–orbit coupling doesn't change the gap in r²SCAN on this structure, and so is taken not to change HSE06's.", "The remaining notes are on the crystal's structure and ground state.", "The crystal lies 51 meV per atom above another structure of this formula, a measured one (COD 9008672) in space group Fm-3m."]}, "run_times": {"this_property": ["HSE06 single point with band energies (8 atoms, 45 k-points, bands at 2 k-points): 11 s on 16 vCPUs (AMD EPYC).", "r²SCAN+SOC single point with band energies (8 atoms, 48 k-points, with a search for the band edges over many further k-points): 5 s on 16 vCPUs (AMD EPYC).", "Together these used 4.3 vCPU-minutes.", "Of these, the runs added for a study of the band edges with spin–orbit coupling (methods run: r²SCAN+SOC) used 80 vCPU-seconds.", "A calculation may also rest on runs that weren't added for it."]}}